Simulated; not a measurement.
{"formula": "Ag4AlF7", "space_group": "C2/m", "property": "band gap under pressure", "method": {"name": "r²SCAN, from cells of slightly less and more volume with the shape and atoms relaxed, at 0 K", "program": "dft", "known_error": "In our tests of r²SCAN on nine mostly stiff crystals without moments, the gap's dE/d ln V was on average 1.0 eV from the measured one and its dE/dP 7 meV per GPa, though a soft crystal's error per GPa can be many times that."}, "notes": ["The remaining notes are on the crystal's structure and ground state.", "r²SCAN puts Cu's and Ag's filled d levels too high, so such a compound's gap is typically 1 to 2 eV too narrow, and can close."], "caution": "Some of these results are doubtful; see the notes after them.", "structure": {"cell": {"a": 16.901, "b": 3.755, "c": 5.454, "beta": 104.97}, "sites": [["Ag", "4i", 0.3061, 0, 0.817], ["Ag", "4i", 0.4108, 0, 0.4538], ["Al", "2a", 0, 0, 0], ["F", "2b", 0, 0.5, 0], ["F", "4i", 0.0581, 0, 0.7716], ["F", "4i", 0.0933, 0, 0.2485], ["F", "4i", 0.274, 0, 0.2447]], "relaxed_in": "r²SCAN", "starting_structure": "a calculated one from the Alexandria database"}, "values": {"gap_slope_with_pressure_meV_per_GPa": -16.6, "gap_slope_with_log_volume_eV": 0.66, "least_direct_gap_slope_with_log_volume_eV": null, "hydrostatic_bulk_modulus_GPa": 40.0}, "ground_state": {"method": "r²SCAN", "program": "dft", "energy_above_hull_meV_per_atom": 47, "band_gap_eV": 1.1, "magnetic_order": "none"}, "notes_on_the_results": {"notes": ["With 2% less and more volume (steps of 0.02 in ln V), and the shape and atoms relaxed, the pressure changes by +0.60 and −1.00 GPa, which is a bulk modulus of 40.0 GPa. Each 1% of volume changes a by 0.08%, b by −0.25% and c by 0.66%, and the angles too.", "The r²SCAN gap changes by −17 meV when squeezed and by +10 meV when stretched, so dE/d ln V is 0.66 eV and dE/dP is −16.6 meV per GPa. The two sides differ, so that slope is rough.", "The least direct gap changes by −17 meV when squeezed and by +29 meV when stretched. Those make no single slope. The squeezed side alone gives a dE/d ln V of 0.84 eV and the stretched side 1.47, and neither counts as a result.", "In this method a strain lowers the structure's energy, so it is mechanically unstable, and these results are for it with its symmetry kept.", "A slope of under 1 eV in the volume is within the method's error, so even its sign is unsure."]}, "run_times": {"this_property": ["r²SCAN relaxation in a fixed cell, 7 runs (12 atoms, 240 k-points): from 11 s (3 steps) to 19 s (5 steps) on 16 vCPUs (AMD EPYC), summing to 1.8 min.", "r²SCAN single point with band energies, 3 runs (12 atoms): from 12 s (64 k-points, bands at 40 k-points) to 13 s (48 k-points, bands at 55 k-points) on 4 vCPUs (AMD EPYC), summing to 38 s.", "Together these used 32 vCPU-minutes."]}}